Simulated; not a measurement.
{"formula": "MnGaAl3", "space_group": "Imma", "property": "plasma frequency and Fermi velocity", "method": {"name": "r²SCAN", "program": "The DFT code and BoltzTraP2 26.3.1", "known_error": "In our tests on 28 metals, its plasma frequencies missed the measured ones by 13% in the median and were mostly too high, most of all in the magnets Fe and FeSn, at 1.7 and 2.6 times the measured."}, "notes": ["BoltzTraP2 interpolated the bands from 1988 irreducible k-points. The sums over the Fermi surface are at 300 K, without spin–orbit coupling. The plasma frequency is Drude's, unscreened. All electrons are taken to have one mean free path λ, which isn't calculated. Correlations that make electrons heavier are left out.", "These are the figures of the magnetic order that is given, and can change much with that order.", "The remaining notes are on the crystal's structure and ground state.", "r²SCAN can give a metal moments that are too large, or that the real one lacks, and can choose the wrong order."], "structure": {"cell": {"a": 4.938, "b": 9.762, "c": 6.536}, "sites": [["Mn", "4e", 0, 0.25, 0.9209], ["Ga", "4a", 0, 0, 0], ["Al", "4c", 0.25, 0.25, 0.25], ["Al", "8h", 0, 0.1181, 0.5946]], "relaxed_in": "r²SCAN", "starting_structure": "a calculated one from the Alexandria database"}, "values": {"plasma_frequency_eV": 2.69, "rms_fermi_velocity_1e5_m_per_s": 3.75, "resistivity_times_mean_free_path_1e-16_ohm_m2": 28.4, "lowest_plasma_frequency_eV": 2.54, "highest_plasma_frequency_eV": 2.91, "resistivity_times_mean_free_path_along_best_axis_1e-16_ohm_m2": 25.9, "resistivity_times_mean_free_path_along_worst_axis_1e-16_ohm_m2": 31.6}, "ground_state": {"method": "r²SCAN", "program": "dft", "energy_above_hull_meV_per_atom": 99, "magnetic_order": "antiferromagnetic"}, "notes_on_the_results": {"notes": ["The plasma frequency is 2.91 eV along c, 2.60 along b and 2.54 along a, with a root mean square of 2.69. On their own k-mesh, these sums have 0.31 states per eV and atom at the Fermi level.", "The resistivity times λ is 25.9 × 10⁻¹⁶ Ω m² along c, 28.3 along b and 31.6 along a, with a harmonic mean of 28.4."]}, "run_times": {"this_property": ["r²SCAN single point with band energies, 13 runs (20 atoms, 288 k-points, spin-polarised): from 22 s (bands at 54 k-points) to 1.7 min (bands at 320 k-points) on 16 vCPUs, summing to 11 min.", "BoltzTraP2, band interpolation and Boltzmann transport, 5 runs (20 atoms): from 5 s (16 bands, 54 irreducible k-points) to 29 s (18 bands, 1,988 irreducible k-points) on 4 vCPUs (AMD EPYC), summing to 55 s.", "Together these used 3.1 vCPU-hours."]}}